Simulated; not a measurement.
{"material": "amorphous SiO₂/largely crystalline HfO₂ with an oxide layer of 75% Ba and 25% Gd", "family": "dipole layers between amorphous silica and largely crystalline hafnia", "design": {"dopant": "Gd", "codopant": "Ba", "share": 75}, "added_cations_1e14_per_cm2": {"Ba": 5.44, "Gd": 1.81}, "method": "Learned potentials made this structure. NEP89 quenched the two films, and PET-MAD relaxed them, and then, with every mass set to 25 u, melted the middle of the stack at 5000 K, held it at 3200 K for 4.5 ps, cooled it to 1400 K in 9 ps and then to 100 K, and relaxed it. r²SCAN in VASP at 420 eV (PAW, Γ point, dipole correction) then relaxed it for up to 12 steps, towards 0.12 eV/Å. Atoms tagged 0 stayed where the potentials put them, and those tagged 2 moved as one body. A threshold shift is the vacuum step of a blank, which is the same stack with a layer of HfO₂, less this stack's. The learned potential is poor for open 4f shells, so it melted Y in place of Gd, and only the DFT relaxation tells the two apart. There Gd is trivalent, with its 4f electrons held in the core, so their levels are left out of the gap. Our DFT code has no PAW file of Eu, Gd or Yb with 4f in the core, so VASP calculated these cells. The undoped ones are our DFT code's.", "check_against_measurements": "This method missed its check: for six elements, differences between mean shifts were 0.32 V off, where 0.25 was allowed and predicting no change gives 0.44. That supports a large change's direction, and not its size. The other quantities are unchecked. No measured shift was compared for Ba. Measured with Gd alone, in other stacks: about −0.35 V from a cap of unknown dose, though +0.11 V without the gate's silicon overlayer (Caraveo-Frescas et al., Applied Physics Letters, 2012).", "limits": "There is no silicon channel, gate metal or fixed charge, and the layer was put at the interface by hand. The potentials have no explicit long-range electrostatics. PET-MAD's energies favour large dipoles more than r²SCAN's do, so it probably exaggerates differences between layers. The slab's free faces can set its gap. The melt's height is fixed by an assumed volume for each oxide, which the added thickness mostly repeats.", "note": "This is one small glass. Its step scatters from glass to glass by 0.6 to 1.2 V, depending on the layer, so only the mean of many is a prediction. A state's shares are of its weight inside VASP's PAW spheres, and another division would give other shares.", "zero_of_the_shifts": "The blank only adds HfO₂ to HfO₂, which should shift nothing, yet its vacuum step lies 0.26 ± 0.05 V from that of the stack with no layer, for an unknown cause. So the zero of these shifts is unsure by about that much, and those from the blank were mostly more negative than the measured ones.", "threshold_shift_of_all_cells_V": {"mean": -1.005, "standard_error": 0.079, "cells": 126, "mean_from_the_stack_with_no_layer": -0.74}, "r2SCAN": {"vacuum_step_hafnia_less_silica_eV": 0.677, "slab_gap_eV": 3.236, "highest_filled_state_shares": {"O": 0.9, "Si": 0.0, "Hf": 0.05, "Ba": 0.04, "Gd": 0.0}, "lowest_empty_state_shares": {"O": 0.59, "Si": 0.35, "Hf": 0.0, "Ba": 0.04, "Gd": 0.01}, "threshold_shift_V": -1.473, "largest_force_left_eV_per_angstrom": 0.817, "dopants": {"Ba": {"effective_coordination_number": 4.67, "oxygen_bond_angstrom": 2.624, "share_of_its_oxygens_on_Si": 0.57, "share_of_its_oxygens_on_Hf": 0.43}, "Gd": {"effective_coordination_number": 4.92, "oxygen_bond_angstrom": 2.243, "share_of_its_oxygens_on_Si": 0.0, "share_of_its_oxygens_on_Hf": 0.9}}, "Si_O_Si_bridges": 43, "oxygens_on_one_Si": 9, "O_O_bonds": 0}, "structure_from_the_learned_potentials": {"cell_angstrom": [10.5, 10.5, 30.0], "elements": "O Si O O Si O O O Si O O O Si Si O O Si O O Si Si Si O O O O O O O Si Si O O Si O Si Si O Si O O O O O O O Si O O Si O Si O Si O Si O O O Si O O O Si O O Si Si O O O O O O Hf O O Hf O Hf O Hf O O Hf O O O O O O Hf O O Hf Hf O O Hf O Hf O O O O O O Hf Hf Hf O Hf O Hf Hf O Hf O O O O Hf O O O Hf Hf O O Hf O O O Hf O O Hf O O O Hf O O O O Ba O Ba O O Ba O Ba O O Ba Ba Gd O Gd O", "tags": "11101001111001111000000001101101110011010000100011111010011010010000101122212222121121212211212111112211211111222112112211221221122212111222122111111111111111111", "positions_angstrom": [[8.628, 2.661, 18.816], [6.562, 9.009, 13.062], [6.004, 6.205, 9.322], [5.727, 4.44, 7.525], [3.922, 8.053, 11.932], [9.86, 3.636, 6.125], [4.069, 10.345, 7.864], [5.273, 7.952, 12.853], [8.132, 2.982, 10.414], [6.857, 3.846, 9.892], [8.852, 5.614, 13.069], [3.89, 1.062, 5.521], [5.192, 7.603, 6.309], [6.185, 0.886, 11.123], [0.967, 4.498, 9.804], [3.234, 5.739, 9.359], [1.553, 5.876, 9.415], [2.062, 2.992, 5.874], [9.553, 6.292, 6.283], [6.739, 4.906, 8.682], [4.602, 10.347, 6.318], [10.162, 10.208, 6.751], [0.714, 2.523, 8.061], [4.682, 3.587, 5.437], [3.867, 2.398, 7.78], [9.17, 7.076, 15.236], [2.313, 1.329, 12.628], [0.279, 1.008, 5.954], [8.816, 2.216, 9.167], [8.924, 9.047, 9.348], [3.622, 2.554, 6.16], [7.949, 8.125, 13.134], [4.887, 1.28, 12.027], [9.118, 7.102, 13.614], [6.201, 0.14, 6.486], [4.479, 6.776, 9.153], [8.491, 6.017, 16.4], [0.483, 1.51, 10.502], [4.22, 1.172, 8.806], [3.224, 1.042, 10.099], [7.399, 4.626, 5.549], [4.439, 8.884, 5.611], [8.222, 4.952, 7.996], [5.248, 6.187, 5.515], [5.702, 1.103, 9.557], [1.017, 6.368, 7.991], [5.783, 4.693, 5.932], [9.318, 7.638, 8.619], [2.776, 7.044, 12.578], [1.189, 6.741, 12.176], [3.329, 9.541, 11.967], [3.399, 0.633, 11.74], [7.456, 1.861, 11.434], [8.778, 4.847, 6.45], [6.592, 9.904, 11.673], [7.301, 9.563, 6.989], [8.658, 9.953, 6.21], [9.146, 3.911, 11.226], [6.412, 9.789, 14.447], [10.303, 7.266, 7.375], [9.944, 3.078, 13.57], [10.142, 0.188, 8.305], [4.367, 7.405, 7.68], [9.817, 4.353, 12.65], [7.586, 9.566, 8.591], [0.325, 8.695, 6.721], [10.347, 1.604, 9.073], [0.586, 2.57, 6.446], [0.817, 5.168, 12.522], [6.732, 8.081, 6.586], [9.331, 9.428, 10.766], [4.305, 7.807, 10.386], [8.736, 9.437, 22.548], [5.236, 6.714, 22.748], [1.737, 8.188, 24.133], [8.753, 7.662, 19.026], [3.478, 1.793, 24.557], [10.483, 0.352, 23.027], [5.229, 4.185, 22.551], [10.483, 5.601, 23.034], [0.457, 10.106, 16.257], [5.238, 8.188, 24.138], [3.511, 5.305, 20.85], [3.623, 9.064, 15.985], [6.984, 0.35, 23.035], [1.655, 7.952, 18.461], [6.982, 1.79, 24.562], [6.935, 2.762, 20.709], [10.486, 9.484, 24.501], [1.734, 6.714, 22.746], [5.197, 7.826, 18.719], [8.706, 3.797, 20.505], [1.733, 1.464, 22.741], [6.966, 0.08, 20.841], [8.73, 2.937, 24.138], [1.738, 9.129, 20.488], [10.455, 0.025, 20.928], [5.168, 0.011, 18.869], [6.964, 1.326, 19.062], [3.422, 8.02, 20.487], [1.731, 2.936, 24.135], [6.989, 9.484, 24.511], [10.241, 5.348, 20.689], [7.288, 6.916, 17.086], [3.486, 7.044, 24.557], [3.508, 0.07, 20.912], [5.18, 2.53, 18.828], [5.23, 3.887, 20.417], [2.095, 9.612, 17.108], [3.536, 6.44, 18.958], [10.483, 1.789, 24.558], [3.484, 5.601, 23.032], [8.735, 6.715, 22.747], [3.503, 1.342, 19.238], [1.765, 3.916, 20.424], [8.733, 1.467, 22.745], [0.091, 6.622, 19.096], [0.086, 8.014, 20.643], [3.488, 9.486, 24.509], [10.487, 7.042, 24.562], [3.49, 2.787, 20.728], [8.738, 9.162, 20.469], [5.241, 9.435, 22.552], [5.234, 1.463, 22.748], [7.223, 5.336, 20.691], [8.737, 8.188, 24.135], [6.983, 5.6, 23.036], [0.011, 2.833, 20.741], [1.722, 5.362, 19.019], [3.483, 0.35, 23.031], [6.974, 4.232, 24.512], [1.74, 9.435, 22.548], [1.788, 10.474, 19.007], [5.23, 2.938, 24.137], [6.887, 8.075, 20.664], [3.159, 0.923, 17.18], [5.17, 9.192, 20.388], [8.725, 4.187, 22.554], [6.988, 7.04, 24.563], [1.731, 4.185, 22.552], [6.844, 6.734, 19.149], [10.476, 4.232, 24.508], [3.479, 4.235, 24.509], [4.875, 2.331, 15.313], [3.482, 5.899, 17.053], [7.351, 2.633, 14.978], [9.659, 5.731, 17.49], [2.898, 3.444, 16.345], [5.307, 5.3, 18.981], [6.99, 0.947, 17.029], [2.483, 3.444, 11.196], [8.686, 10.449, 18.925], [5.053, 7.005, 15.647], [1.187, 7.012, 10.578], [1.846, 2.628, 18.803], [8.56, 9.399, 16.605], [10.404, 0.477, 12.664], [5.026, 0.404, 16.139], [0.084, 7.624, 13.01], [10.468, 1.365, 19.155], [7.766, 4.837, 15.66]]}, "structure_after_r2SCAN": {"cell_angstrom": [10.5, 10.5, 30.0], "elements": "O Si O O Si O O O Si O O O Si Si O O Si O O Si Si Si O O O O O O O Si Si O O Si O Si Si O Si O O O O O O O Si O O Si O Si O Si O Si O O O Si O O O Si O O Si Si O O O O O O Hf O O Hf O Hf O Hf O O Hf O O O O O O Hf O O Hf Hf O O Hf O Hf O O O O O O Hf Hf Hf O Hf O Hf Hf O Hf O O O O Hf O O O Hf Hf O O Hf O O O Hf O O Hf O O O Hf O O O O Ba O Ba O O Ba O Ba O O Ba Ba Gd O Gd O", "tags": "11101001111001111000000001101101110011010000100011111010011010010000101122212222121121212211212111112211211111222112112211221221122212111222122111111111111111111", "positions_angstrom": [[7.632, 3.602, 17.98], [6.404, 9.075, 12.841], [5.998, 6.203, 9.339], [5.727, 4.44, 7.525], [3.838, 8.12, 11.789], [9.86, 3.636, 6.125], [4.069, 10.345, 7.864], [5.221, 7.916, 12.624], [8.154, 3.005, 10.435], [6.878, 3.88, 9.919], [8.747, 5.811, 13.004], [3.89, 1.062, 5.521], [5.192, 7.603, 6.309], [6.176, 0.907, 11.032], [1.154, 4.421, 9.968], [3.243, 5.756, 9.38], [1.549, 5.821, 9.436], [2.062, 2.992, 5.874], [9.553, 6.292, 6.283], [6.739, 4.906, 8.682], [4.602, 10.347, 6.318], [10.162, 10.208, 6.751], [0.714, 2.523, 8.061], [4.682, 3.587, 5.437], [3.867, 2.398, 7.78], [8.937, 7.271, 15.266], [2.403, 1.399, 12.695], [0.279, 1.008, 5.954], [8.834, 2.271, 9.174], [8.911, 9.035, 9.369], [3.622, 2.554, 6.16], [7.83, 8.334, 13.162], [4.894, 1.327, 11.96], [8.983, 7.286, 13.63], [6.201, 0.14, 6.486], [4.479, 6.776, 9.153], [7.647, 6.507, 16.154], [0.44, 1.423, 10.507], [4.22, 1.172, 8.806], [3.2, 1.128, 10.069], [7.399, 4.626, 5.549], [4.439, 8.884, 5.611], [8.222, 4.952, 7.996], [5.248, 6.187, 5.515], [5.71, 1.175, 9.486], [1.017, 6.368, 7.991], [5.783, 4.693, 5.932], [9.318, 7.638, 8.619], [2.669, 7.188, 12.502], [1.061, 6.886, 12.14], [3.303, 9.617, 11.871], [3.366, 0.709, 11.666], [7.444, 1.863, 11.41], [8.778, 4.847, 6.45], [6.515, 9.867, 11.396], [7.301, 9.563, 6.989], [8.658, 9.953, 6.21], [9.12, 3.912, 11.328], [5.938, 10.046, 14.009], [10.303, 7.266, 7.375], [9.91, 3.392, 13.782], [10.142, 0.188, 8.305], [4.367, 7.405, 7.68], [9.749, 4.526, 12.711], [7.586, 9.566, 8.591], [0.325, 8.695, 6.721], [10.347, 1.604, 9.073], [0.586, 2.57, 6.446], [0.741, 5.339, 12.604], [6.732, 8.081, 6.586], [9.313, 9.416, 10.788], [4.22, 7.904, 10.254], [7.795, 10.453, 21.748], [4.295, 7.73, 21.947], [0.796, 9.204, 23.333], [7.86, 8.74, 18.231], [2.537, 2.808, 23.757], [9.542, 1.368, 22.227], [4.288, 5.201, 21.75], [9.542, 6.617, 22.234], [-0.395, 10.779, 15.322], [4.297, 9.203, 23.337], [2.563, 6.291, 20.069], [2.687, 10.002, 15.259], [6.043, 1.366, 22.234], [0.649, 8.965, 17.756], [6.041, 2.806, 23.762], [6.024, 3.818, 19.852], [9.545, 10.499, 23.7], [0.793, 7.73, 21.945], [4.297, 8.779, 17.946], [7.772, 4.898, 19.591], [0.792, 2.48, 21.941], [6.011, 1.114, 20.02], [7.789, 3.953, 23.338], [0.796, 10.179, 19.714], [9.517, 1.053, 20.107], [4.172, 0.983, 18.08], [6.007, 2.325, 18.231], [2.476, 9.041, 19.678], [0.79, 3.952, 23.334], [6.048, 10.5, 23.71], [9.398, 6.395, 20.105], [6.477, 7.633, 16.398], [2.545, 8.06, 23.757], [2.549, 1.074, 20.113], [4.229, 3.518, 18.027], [4.29, 4.856, 19.649], [1.179, 10.519, 16.38], [2.593, 7.42, 18.278], [9.542, 2.805, 23.758], [2.543, 6.617, 22.232], [7.794, 7.73, 21.946], [2.568, 2.34, 18.434], [0.823, 4.913, 19.666], [7.792, 2.483, 21.945], [-0.87, 7.636, 18.547], [-0.865, 9.05, 19.957], [2.547, 10.502, 23.708], [9.546, 8.057, 23.761], [2.549, 3.772, 19.93], [7.786, 10.219, 19.693], [4.3, 10.45, 21.752], [4.293, 2.479, 21.948], [6.258, 6.379, 19.999], [7.796, 9.204, 23.335], [6.042, 6.615, 22.235], [-0.97, 3.902, 19.862], [0.731, 6.392, 18.312], [2.542, 1.366, 22.231], [6.033, 5.248, 23.711], [0.799, 10.451, 21.747], [0.856, 11.485, 18.19], [4.289, 3.954, 23.336], [5.976, 9.113, 19.872], [2.192, 1.914, 16.333], [4.232, 10.2, 19.601], [7.784, 5.202, 21.753], [6.047, 8.056, 23.762], [0.79, 5.201, 21.751], [5.951, 7.699, 18.46], [9.535, 5.248, 23.708], [2.538, 5.251, 23.708], [3.905, 3.441, 14.246], [2.445, 6.858, 16.395], [6.575, 3.372, 14.229], [8.23, 6.174, 17.695], [1.744, 4.479, 15.615], [4.383, 6.299, 18.246], [5.938, 1.874, 16.165], [2.811, 3.752, 11.747], [7.715, 11.446, 18.102], [4.179, 7.957, 15.217], [1.074, 7.017, 10.528], [0.931, 3.649, 18.007], [7.68, 10.138, 15.961], [10.374, 0.574, 12.754], [3.943, 1.454, 15.175], [-0.03, 7.774, 13.007], [9.502, 2.396, 18.315], [7.065, 5.362, 15.268]]}, "run_times": ["melt and quench of 2 cells with the learned potential PET-MAD, 64 runs (161 atoms): 1,948 to 7,378 s each on 4 vCPUs (AMD EPYC, Intel Xeon).", "r²SCAN relaxation in VASP, 126 runs (161 atoms): 1,208 to 7,001 s each on 16 vCPUs (AMD EPYC, Intel Xeon).", "HSE06 single point in VASP, 4 runs (161 atoms): 1,937 to 2,268 s each on 16 vCPUs (AMD EPYC)."]}